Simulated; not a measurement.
{"formula": "Mn2Cu5Au5", "space_group": "C2/m", "property": "altermagnetism and spin splitting", "method": {"name": "r²SCAN", "program": "dft", "known_error": "Its classing of a given order agreed with a second analysis for all 137 antiferromagnets in our tests, so it is as sure as the calculated order and structure."}, "notes": ["The values leave out spin–orbit coupling.", "The remaining notes are on the crystal's structure and ground state.", "r²SCAN can give a metal moments that are too large, or that the real one lacks, and can choose the wrong order."], "structure": {"cell": {"a": 12.076, "b": 3.677, "c": 8.946, "beta": 117.52}, "sites": [["Mn", "4i", 0.0873, 0, 0.7516], ["Cu", "2a", 0, 0, 0], ["Cu", "4i", 0.1727, 0, 0.5064], ["Cu", "4i", 0.2545, 0, 0.2645], ["Au", "2d", 0, 0.5, 0.5], ["Au", "4i", 0.336, 0, 0.9928], ["Au", "4i", 0.41, 0, 0.7402]], "relaxed_in": "r²SCAN", "starting_structure": "a calculated one from the Alexandria database"}, "values": {"is_altermagnet": false, "largest_spin_moment_within_a_sphere_μB": 4.16}, "ground_state": {"method": "r²SCAN", "program": "dft", "energy_above_hull_meV_per_atom": 43, "magnetic_order": "antiferromagnetic"}, "notes_on_the_results": {"notes": ["In the calculated order, spins are parallel out to 3.68 Å, and opposed in all of the Mn–Mn pairs at 3.99 Å and in all at 4.74 Å. The real crystal's pattern can be another.", "It isn't an altermagnet, since a translation takes one spin's atoms to the other's, which makes the two spins' bands the same at every k-point. None of the orders that were searched is one."]}}